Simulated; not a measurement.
{"formula": "CdCr2Se4", "space_group": "Fd-3m", "property": "relaxed structure and ground state", "method": {"name": "SCAN", "program": "VASP 6.6.1", "in_general": "The crystal is relaxed with density functional theory in VASP, a plane-wave PAW code, using SCAN, a meta-GGA functional, with spin. DFT starts from a learned potential's guess (PET-MAD or PET-OMat) where that lies near the starting structure, and from the starting structure too where the guess goes far. A few collinear magnetic orders are tried wherever a moment survives, and the relaxation keeps the starting symmetry unless such an order lowers it. All this is at 0 K, for perfectly ordered crystals, without zero-point energy, spin–orbit coupling, a Hubbard U or long-range dispersion forces. VASP gives the energies, forces and stresses, and our own optimiser moves the atoms and the cell, with the stress corrected for the finite cutoff."}, "values": {"volume_Å3_per_atom": 22.38, "density_g_per_cm3": 5.64, "formation_energy_eV_per_atom": -0.81, "band_gap_eV": 0.87, "least_direct_gap_eV": 0.98, "magnetic_order": "ferromagnetic", "net_spin_moment_μB_per_formula_unit": 6.0, "largest_atomic_spin_moment_μB": 2.87}, "structure": {"origin_choice": 2, "cell": {"a": 10.781}, "sites": [["Cd", "8a", 0.125, 0.125, 0.125], ["Cr", "16d", 0.5, 0.5, 0.5], ["Se", "32e", 0.2645, 0.2645, 0.2645]], "relaxed_in": "SCAN", "starting_structure": "a measured one from the Crystallography Open Database", "before_relaxation": {"space_group": "Fd-3m", "origin_choice": 2, "cell": {"a": 10.74}, "sites": [["Cd", "8a", 0.125, 0.125, 0.125], ["Cr", "16d", 0.5, 0.5, 0.5], ["Se", "32e", 0.2644, 0.2644, 0.2644]]}}, "measured": ["Measured at an unlisted temperature: a = 10.740 Å (Raccah et al., Journal of Applied Physics, 1966; COD 9012053). The relaxed volume is 1.1% larger. In the measured cell, the relaxed fractional coordinates put every atom within 0.01 Å of its measured place."], "notes_on_the_results": {"notes": ["Relaxed CdCr₂Se₄: space group Fd-3m, 14 atoms in the primitive cell, 22.38 Å³ per atom, 5.64 g/cm³", "Neighbours: Cd has 4 Se at 2.60 Å [CdSe₄ tetrahedron]. Cr has 6 Se at 2.55 Å [CrSe₆ octahedron, angles 83 to 97°]. Se has 3 Cr at 2.55 Å and 1 Cd at 2.60 Å. The shortest Cr–Cr distance is 3.81 Å.", "Formation energy: −0.810 eV per atom, from hcp Cd (space group P6_3/mmc), antiferromagnetic bcc Cr (space group Im-3m) and trigonal Se (space group P3_121).", "Magnetism: ferromagnetic, with a net moment of 6.00 μB per formula unit (μ₀M = 0.446 T). The moments within atomic spheres, whose radii are about 0.4 of each atom's shortest bond and so grow with it, are Cr 2.87, Se −0.08 μB.", "This is the lowest state found from six collinear starts. On the structure relaxed from parallel spins, rougher runs with fewer k-points give the states these energies in meV per Cr, by the share of Cr–Cr pairs that are opposed: parallel, 0; 1/4 at 3.81 Å and half at 6.60 Å, +14.9; 1/3 at 3.81 Å and 2/3 at 6.60 Å, +18.4; 2/3 at 3.81 Å and 1/3 at 6.60 Å, +43. With the full k-points, and relaxed only where that promised a gain, the best other state lies 15.2 meV per Cr higher. The gap depends on that small lead: on the k-points of the final runs in SCAN, the opposed order at +15.2 meV per Cr has a gap about 0.5 eV wider than this one's. The list leaves out further states, from +48 up.", "Band gap (SCAN): 0.87 eV, from the top of the valence bands at Γ in the majority spin to the bottom of the conduction bands at Γ in the other. The least direct gap within one spin is 0.98 eV, at Γ."]}, "run_times": {"this_calculation": ["VASP, SCAN single point, 5 runs (14 atoms, light settings): from 4.6 min (3×3×3 k-mesh) to 10 min (4×4×4 k-mesh, spin-polarised) on 4 vCPUs, summing to 34 min.", "VASP, SCAN single point, 5 runs (spin-polarised): from 7.9 min (14 atoms, 4×4×4 k-mesh) to 25 min (28 atoms, 32 k-points) on 16 vCPUs, summing to 62 min.", "The learned potential PET-OMat, finite-difference Hessian to precondition DFT's relaxation (14 atoms): 12 s on 4 vCPUs (Intel Xeon).", "VASP, SCAN relaxation (14 atoms, 3×3×3 k-mesh, spin-polarised, 3 steps): 13 min on 16 vCPUs (AMD EPYC).", "VASP, SCAN single point with band energies (14 atoms, 4×4×4 k-mesh, bands at 34 k-points, spin-polarised): 23 min on 16 vCPUs (Intel Xeon).", "Together these used 29 vCPU-hours."]}}